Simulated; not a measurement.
{"formula": "Ca2Rh2Sn", "space_group": "C2/c", "property": "Bader charges", "method": {"name": "r²SCAN, with Bader's analysis of the density", "program": "our DFT code", "known_error": "In our tests on over 100 crystals, our DFT code's and VASP's mean charges of an element differed by 0.01 e in the median, and by about 0.3 e at most, in perchlorates, where our DFT code's match a calculation with all the electrons."}, "notes": ["A Bader charge is not an oxidation state: in a salt it's usually smaller, and in an alloy it also counts how the atoms share the space.", "Our own script averages the atoms' charges, and gives any maximum of the density on a bond between two like atoms of a non-metal or metalloid to those atoms.", "Electrons between the atoms, as in an electride, count as an atom's unless the density has a maximum there.", "The values leave out spin–orbit coupling."], "structure": {"cell": {"a": 10.081, "b": 5.732, "c": 7.913, "beta": 104.3}, "sites": [["Ca", "8f", 0.1459, 0.142, 0.1453], ["Rh", "8f", 0.1394, 0.3505, 0.5086], ["Sn", "4e", 0, 0.6166, 0.25]], "relaxed_in": "r²SCAN", "starting_structure": "a calculated one from the Open Quantum Materials Database"}, "values": {"mean_charges_e": {"Ca": 1.35, "Rh": -1.26, "Sn": -0.18}, "mean_basin_volumes_Å3": {"Ca": 14.3, "Rh": 27.4, "Sn": 27.2}}, "ground_state": {"method": "r²SCAN", "program": "our DFT code", "energy_above_hull_meV_per_atom": 3, "magnetic_order": "none"}, "run_times": {"this_property": ["Our DFT code, r²SCAN single point with Bader charges (10 atoms, 400 k-points): 13 s on 16 vCPUs (AMD EPYC)."]}}